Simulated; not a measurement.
{"formula": "Lu2CrH6", "space_group": "Fm-3m", "property": "refractive index and optical absorption", "method": {"name": "r²SCAN by independent particles, moved to HSE06's gap, without excitons, local fields, phonons or spin–orbit coupling", "program": "dft", "known_error": "In our tests on 54 crystals with direct gaps over 1.2 eV, it missed the refractive index measured below the gap by 3% on average, while Abbe numbers were about a quarter too high, and absorption near the edge was often only half the measured."}, "notes": ["The onsets share the error of HSE06's gap. In our tests on eight compounds of Cr, Fe, Co or Ni without moments, HSE06's gap was always wider than the measured one, by 0.5 to 2.3 eV, about as much as it lay above plain r²SCAN's.", "The remaining notes are on the crystal's structure and ground state.", "r²SCAN puts the magnetic metals Cr, Fe and Co too low in energy beside many of their compounds, so this crystal's energy above the hull may be too high."], "caution": "Some of these results are doubtful; see the notes after them.", "structure": {"cell": {"a": 6.793}, "sites": [["Lu", "8c", 0.25, 0.25, 0.25], ["Cr", "4a", 0, 0, 0], ["H", "24e", 0.2501, 0, 0]], "relaxed_in": "r²SCAN", "starting_structure": "a calculated one from the Alexandria database"}, "values": {"refractive_index_at_long_wavelengths": 2.91, "electronic_permittivity": 8.45, "refractive_index_at_589_nm": 3.21, "abbe_number": null, "onset_of_direct_absorption_at_1_per_μm_eV": 1.66, "onset_above_band_gap_eV": 0.06, "onset_of_direct_absorption_at_10_per_μm_eV": 1.91, "direct_absorption_at_589_nm_per_μm": 12, "efficiency_of_an_ideal_solar_cell_0.5_μm_thick_by_direct_absorption_percent": 28.3}, "ground_state": {"method": "r²SCAN", "program": "dft", "energy_above_hull_meV_per_atom": 69, "magnetic_order": "none"}, "notes_on_the_results": {"notes": ["Every transition is moved up by 0.67 eV, which makes the least direct gap 1.66 eV, as in HSE06. The band gap in HSE06 is 1.60 eV, and without phonons nothing is absorbed between the two.", "The transition across r²SCAN's least direct gap, at X, is weak: its Kane energy 2|p|²/m is 0.79 eV, as a mean over polarisations. That is summed over the 2 transitions within about 0.03 eV of the lowest. The first transition at that point whose mean Kane energy is 1 eV or more lies 2.90 eV higher.", "Up to 9 eV, the mean ε₂, smoothed by 0.1 eV, has peaks of 7.6 at 3.2 eV, 6.9 at 4.6 eV, 11 at 6.9 eV and 12 at 7.8 eV.", "Light of 589 nm lies above the direct gap, so the index there is the real part of a complex one, which we haven't tested and which can change fast with the wavelength. The index doesn't rise from 656 nm to 486, where it is 3.34 and 3.13, so it has no Abbe number.", "Sunlight (AM1.5G) offers 25.5 mA/cm² above the band gap of 1.60 eV, of which a film 500 nm thick on a mirror, with no reflection at its front, absorbs 23.7 by direct transitions. With only the radiative loss of a perfect absorber with that gap, a film's efficiency would be 28.3%.", "Spin–orbit coupling, which is left out, narrows the band gap by 0.07 eV, and may move the onsets by as much.", "The remaining notes are on the crystal's structure and ground state.", "At its size, the gap in r²SCAN is typically 20 to 40% too narrow, by our tests, and can be under half the real one."]}, "run_times": {"this_property": ["HSE06 single point with band energies (9 atoms, 6×6×6 k-mesh, bands at 1 k-point): 10 s on 16 vCPUs (Intel Xeon).", "r²SCAN single point with independent-particle optics (9 atoms, 432 k-points, 71 bands, k·p interpolation between the k-points): 38 s on 4 vCPUs (Intel Xeon).", "r²SCAN single point with independent-particle optics (9 atoms, 432 k-points, 1 k-point for the optics, 27 empty bands): 9 s on 4 vCPUs (Intel Xeon).", "Together these used 5.8 vCPU-minutes."]}}